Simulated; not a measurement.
{"property": "adsorption energy", "adsorbate": "pyridine", "adsorbate_name": "pyridine", "adsorbate_formula": "C5H5N", "surface": "bare rutile TiO₂(110)", "series": ["Adsorption of pyridine on the bare (110) faces of rutile oxides, changing the metal", "Adsorption of pyridine on bare TiO₂ and SrTiO₃, changing the form and face", "Adsorption of pyridine on rutile TiO₂(110), changing how the surface is ended"], "definition": "The energy of the slab with one adsorbate, less those of the relaxed clean slab and the free adsorbate, so that a negative one means binding. It has no zero-point, thermal or spin–orbit term.", "method": "Plane-wave PAW DFT in our DFT code, with a dipole correction and Gaussian smearing of 0.01 eV, extrapolated to none. r²SCAN+rVV10 relaxed the slabs at a cutoff of 570 eV with a shifted 2×2 mesh. rev-vdW-DF2, RPBE-D3, HSE06-D3 and ωB97M-V are self-consistent single points on those structures, at 510 eV (570 for ωB97M-V). D3 is the dftd3 library's, with zero damping for RPBE and Becke–Johnson damping for HSE06. VASP 6.6.1 repeated the main single points at 600 eV, from two starts of the spins and with a free moment. The free adsorbate is in a box, at Γ, relaxed from a conformer that the learned potential OrbMol chose. Our DFT code's cutoffs are the middle of a smooth edge, and its single points have its search for lower electronic states. The slab's runs have no spin, and that with the adsorbate was tested for a magnetic state.", "slab": "The slab was cut from the bulk crystal, with 3 trilayers, of which the lowest is held. Its back has split water, which stands in for the crystal below. Its cell has 78 O, 12 H and 36 Ti, and one adsorbate on one side, which is 0.87 per nm².", "search": "The learned potential PET-MAD with D3 and another learned potential proposed poses from 240 starts and 64 further moves. DFT took a few steps in 10 trials, and went on to relax 3. The search was for the whole molecule, and didn't look for its reactions, whose products may lie much lower. Starts were put in contact, so a barrier may lie between the gas and a structure here.", "known_errors": "Against 25 measured energies of small molecules on bare MgO, TiO₂ and ZnO, r²SCAN+rVV10 passed our check. It missed them by 0.12 eV on average (20% of their mean), always binding too strongly, and changes between like cases by 0.08 eV (23%). The other methods' errors in the energies were 9% in rev-vdW-DF2, 17% in RPBE-D3, 24% in HSE06-D3 and 19% in ωB97M-V. In 76 adsorptions of molecules on silicon and, less often, its oxide and nitride, mostly weak ones, the mean differences from our values corrected to CCSD(T) were 8% (0.05 eV) for r²SCAN+rVV10, 10% for rev-vdW-DF2, 12% for ωB97M-V, 15% for RPBE-D3 and 17% for HSE06-D3. In 70 random cases, two searches that were at least as thorough as this one differed by over 0.05 eV in five (by up to 1.2 eV, or about 50%), and in a sixth only one of them found a minimum with the molecule whole. So a lower structure is missed in a few per cent or more. In 25 cases, 1.3 to 2 times the area moved the energy by 0.02 eV on average (1%), and 0.19 at most. In 27 cases on nine crystalline faces, a slab half as thick again moved it by 0.01 eV on average (1%) and 0.08 at most, but on rutile TiO₂(110) the thickness moved it by up to 0.3 eV (12%).", "notes": ["Binding on this face swings with the number of layers. On the bare slab, split water is bound about 0.1 eV (8%) more strongly than the mean for six and seven layers, and NH₃ within 2% of it. The slab's highest filled level lies in its lower half, about 0.3 eV inside the upper half's gap."], "adsorption_energy_eV": {"r²SCAN+rVV10": -1.52, "rev-vdW-DF2": -1.35, "RPBE-D3": -1.35, "HSE06-D3": -1.6, "ωB97M-V": -1.57, "r²SCAN+rVV10 in VASP": -1.52}, "agreement": "The 5 functionals agree on the sign. They span 0.25 eV, or 16% of r²SCAN+rVV10's value.", "log10_of_the_desorption_rate_per_s": {"about": "Only an estimate, which takes the binding energy for the barrier. Its prefactor of 1e16 per second is assumed, and could be off by two or three powers of ten. Each 0.1 eV of error in the energy is about another, and r²SCAN+rVV10 mostly binds too strongly, so the true rate is probably higher, and may lie outside the range. A reaction may come first.", "150 °C": {"r²SCAN+rVV10": -2, "range_over_the_functionals": [-3, 0]}, "300 °C": {"r²SCAN+rVV10": 3, "range_over_the_functionals": [2, 4]}}, "in_r²SCAN+rVV10": {"geometry": {"about": "A bond here is a distance within 0.4 Å of the sum of two covalent radii, or 0.3 Å with H.", "binding": "Its N is bonded to 1 Ti of the surface.", "bonds_to_the_surface": {"adsorbate N (which had bonds to 2 C) to surface Ti (which had bonds to 5 O)": {"ang": [2.27], "bond_index_ICOBI": [0.35]}}, "height_of_its_lowest_N_over_the_outermost_O_ang": 1.01, "angles_free_and_adsorbed_deg": {"at its bonded N": [[117.1], [117.9]]}, "largest_move_in_the_slab_but_for_H_ang": {"Ti": 0.17}, "shortest_distance_to_its_periodic_images_ang": 6.68}, "parts_of_the_energy_eV": {"straining_the_slab": 0.32, "straining_the_adsorbate": 0.02, "joining_the_two_in_those_shapes": -1.86}, "rVV10's_term_within_the_whole_eV": -0.36, "bader_charges_e": {"net_on_the_adsorbate's_atoms": 0.11, "at_its_closest_bonds_before_and_after": {"adsorbate N (which had bonds to 2 C)": [-1.24, -1.33], "surface Ti (which had bonds to 5 O)": [2.33, 2.36]}}, "dipole_of_the_free_adsorbate_debye": 2.27, "shift_of_the_vacuum_level_on_adsorption_eV": -1.34, "other_relaxed_structures": [{"binding": "No atom of it is within bonding distance of the surface, and it has no ordinary hydrogen bond.", "energy_from_the_same_zero_eV": -0.72}], "structure": {"about": "In Å, from the slab's nearest atom, with z along the outward normal.", "cell_ang": [[10.972, 0.0, 0.0], [3.312, 10.46, 0.0], [0.0, 0.0, 31.0]], "adsorbate": ["C -0.02 -0.02 5.05", "C 0.28 1.14 4.35", "C 0.28 1.11 2.97", "N 0.00 -0.01 2.27", "C -0.29 -1.12 2.95", "C -0.31 -1.17 4.34", "H -0.02 -0.03 6.14", "H 0.51 2.07 4.86", "H 0.49 2.00 2.40", "H -0.49 -2.01 2.37", "H -0.54 -2.11 4.83"], "nearest_atoms_of_the_slab": ["Ti 0.00 0.00 0.00", "O -0.48 -1.88 0.10", "O 0.48 1.88 0.11", "O -0.47 -4.34 1.26", "O 0.47 4.34 1.26", "O 1.89 -2.60 1.25", "O -1.90 2.60 1.25", "O -1.94 0.10 0.12", "O 1.94 -0.10 0.11", "Ti 0.74 -3.50 0.16", "Ti -0.74 3.51 0.16", "Ti -2.39 -1.74 -0.20", "Ti 2.38 1.75 -0.20", "O -2.86 -3.60 0.15", "O 2.86 3.60 0.16"]}}, "orbital_levels_from_the_vacuum_eV": {"about": "A thin slab's edges differ from a thick crystal's, and may be those of either face. An empty level within 1.2 eV of the vacuum is left out.", "r²SCAN+rVV10": {"clean_slab_over_the_whole_zone": {"highest_filled": -7.53, "lowest_empty": -5.3}, "free_adsorbate": {"highest_filled": -6.22, "lowest_empty": -1.66}, "clean_slab_on_the_mesh": {"highest_filled": -7.59, "lowest_empty": -5.22}, "with_the_adsorbate_on_the_mesh": {"highest_filled": -6.25, "lowest_empty": -3.87, "shares_of_those_on_the_adsorbate": [0.0, 0.0]}}, "HSE06": {"clean_slab_over_the_whole_zone": {"highest_filled": -8.26, "lowest_empty": -4.88}, "free_adsorbate": {"highest_filled": -7.09, "lowest_empty": -1.31}, "clean_slab_on_the_mesh": {"highest_filled": -8.33, "lowest_empty": -4.82}, "with_the_adsorbate_on_the_mesh": {"highest_filled": -6.99, "lowest_empty": -3.47, "shares_of_those_on_the_adsorbate": [0.0, 0.0]}}}, "runs_below": "They are those on the slab with its adsorbate, and any that ran out of memory. The references' had like inputs, and are left out with their warnings. The first steps were stopped after six on purpose, which our DFT code can call a failure.", "run_times": ["relaxations with a learned potential, and not DFT (137 atoms): 40 s on one shared H100.", "search for poses with the learned potential PET-MAD-S 1.6.0 and D3 (137 atoms): 1,168 s on 16 vCPUs (Intel Xeon).", "r²SCAN+rVV10 first steps from several poses in our DFT code, 3 runs (137 atoms): 667 to 1,310 s each on 8 vCPUs (AMD EPYC, Intel Xeon).", "r²SCAN+rVV10 relaxation in our DFT code, 2 runs (137 atoms): 113 to 1,048 s each on 8 vCPUs (AMD EPYC).", "r²SCAN+rVV10 single point in our DFT code, 2 runs (137 atoms): 766 to 959 s each on 16 vCPUs (AMD EPYC).", "rev-vdW-DF2 and RPBE single points in our DFT code (137 atoms): 180 s on 8 vCPUs (AMD EPYC).", "HSE06 single point in our DFT code (137 atoms): 33 s on one H200.", "ωB97M-V single point in our DFT code (137 atoms): 74 s on one H100."]}